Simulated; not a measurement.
{"formula": "ErZnAl", "space_group": "P6_3/mmc", "property": "surface energy and work function", "of": {"face": "(1 0 -1 2)", "termination": "ZnAl, with 2 Er at 0.43 Å beneath it as cut"}, "method": {"name": "r²SCAN on a slab", "program": "our DFT code", "known_error": "In our r²SCAN tests, work functions were 0.2 eV too low on average and up to 0.7 (37 faces of 16 crystals), and five elements' mean surface energies within 21% of measurement; compounds' are untested."}, "notes": ["The surface stress is rough: in our test on one face of a metal, it went from 0.8 to 1.9 N/m with the mesh and the thickness.", "The cut breaks 13.0 Er–Al (3.10 Å), 13.0 Er–Zn (3.10 Å), 4.3 Er–Er (3.55 Å) and 4.3 Zn–Al (2.55 Å) bonds per nm², for the two new faces together.", "The slab is bare and stoichiometric. A learned potential (PET-OMat) chose its cut and starting positions, from which r²SCAN relaxed it, with its middle held. A reconstruction may have been missed, and no other thickness was tried.", "The remaining notes are on the crystal's structure and ground state.", "A real form can lie above another if it is made at high pressure or temperature. DFT can also misrank two forms, as r²SCAN puts rutile above anatase, and hcp Co above bcc.", "Er is calculated as trivalent, with its 4f electrons held in the core, so their moment and levels are left out. Its PAW file is pslibrary's, regenerated with an added f projector that was set by agreement with VASP."], "caution": "Some of these results are doubtful; see the notes after them.", "values": {"surface_energy_J_per_m2": 1.18, "work_function_eV": 3.61, "tensile_surface_stress_averaged_over_directions_N_per_m": 0.6, "outer_atoms_move_out_from_slab_middle_A": {"Al": -0.3, "Zn": -0.42}}, "structure": {"cell": {"a": 4.412, "c": 7.1}, "sites": [["Er", "2a", 0, 0, 0], ["Zn", "2c", "1/3", "2/3", 0.25], ["Al", "2d", "1/3", "2/3", 0.75]], "relaxed_in": "r²SCAN", "starting_structure": "a calculated one from the Materials Project", "slab": {"atoms": 30, "thickness_A": 13.0, "surface_cell": {"a": 4.41, "b": 10.43, "gamma": 90.0}}}, "ground_state": {"method": "r²SCAN", "program": "our DFT code", "energy_above_hull_meV_per_atom": 27, "magnetic_order_without_4f_moments": "none"}, "notes_on_the_results": {"notes": ["Relaxed in a learned potential, the crystal itself gains a little by distorting, which may have lowered this surface energy by up to 0.06 J/m².", "The remaining notes are on the crystal's structure and ground state.", "The crystal lies 27 meV per atom above another structure of this formula, one built by analogy with a form of ErZnGa, in space group P6_3mc."]}, "run_times": {"this_property": ["The learned potential PET-OMat, first guess at the structure, which DFT may not use (6 atoms): 9 s on 4 vCPUs (AMD EPYC).", "The learned potential PET-OMat, screening and relaxations of candidate slabs, 3 runs (at most 112 atoms): from 51 s (1 face) to 5.0 min (13 faces) on 16 vCPUs (AMD EPYC), summing to 6.8 min.", "Our DFT code, r²SCAN relaxation in a fixed cell, 4 runs (cell with vacuum): from 9 s (12 atoms, 81 k-points, 4 steps) to 45 s (48 atoms, 30 k-points, 5 steps) on 16 vCPUs (AMD EPYC), summing to 1.9 min.", "Our DFT code, r²SCAN single point, 4 runs: from 24 s (24 atoms, 104 k-points, cell with vacuum) to 55 s (48 atoms, 56 k-points, cell with vacuum) on 16 vCPUs, summing to 2.4 min.", "Our DFT code, r²SCAN single point, 4 runs: from 23 s (6 atoms, 1,690 k-points) to 2.4 min (6 atoms, 1,950 k-points) on 4 vCPUs (Intel Xeon), summing to 5.0 min.", "Together these used 3.3 vCPU-hours.", "These runs were for 4 cuts of its faces together."]}}